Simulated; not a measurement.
{"formula": "K2CdCr2O8·2H2O", "space_group": "P-1", "property": "surface energy and band edges", "of": {"face": "(0 1 -1)", "termination": "KH, with O at 0.81 Å beneath it as cut"}, "method": {"name": "r²SCAN on a slab, with HSE06 for the band edges that are marked so", "program": "dft", "known_error": "In our tests on ten faces, ionisation energies were on average 0.4 eV off in HSE06 and 0.8 in r²SCAN, and up to 1.1 and 1.7 too low (MgO), and seven faces' affinities 0.3 and 0.4 eV off on average, and up to 0.9 and 1.2; the surface energy is untested."}, "notes": ["The cut breaks 17.9 K–O (2.75 to 2.99 Å) bonds per nm², besides 4.5 H···O (1.69 Å) hydrogen bonds, for the two new faces together.", "The slab is bare and stoichiometric. A learned potential (PET-OMat) chose its cut and starting positions, from which r²SCAN relaxed it, with its middle held. A reconstruction may have been missed.", "The remaining notes are on the crystal's structure and ground state.", "In a chromate or an alkali metal's vanadate, the gap in r²SCAN can be too wide, as four were by 15 to 23% in our tests."], "caution": "Some of these results are doubtful; see the notes after them.", "values": {"surface_energy_J_per_m2": 0.26, "ionisation_energy_eV": 6.04, "electron_affinity_eV": 3.03, "ionisation_energy_hse06_eV": 6.78, "electron_affinity_hse06_eV": 2.64, "gap_at_face_eV": 3.01, "tensile_surface_stress_averaged_over_directions_N_per_m": 0.0, "outer_atoms_move_out_from_slab_middle_A": {"H": -0.85, "K": -0.51}}, "structure": {"cell": {"a": 5.906, "b": 6.417, "c": 7.573, "alpha": 109.42, "beta": 96.54, "gamma": 109.66}, "sites": [["K", "2i", 0.3532, 0.7043, 0.241], ["Cd", "1a", 0, 0, 0], ["Cr", "2i", 0.3234, 0.6531, 0.7595], ["O", "2i", 0.0681, 0.9727, 0.2895], ["O", "2i", 0.1101, 0.6805, 0.8799], ["O", "2i", 0.2395, 0.366, 0.6202], ["O", "2i", 0.355, 0.8118, 0.6314], ["O", "2i", 0.4103, 0.26, 0.0829], ["H", "2i", 0.0621, 0.1474, 0.6832], ["H", "2i", 0.1254, 0.1276, 0.4016]], "relaxed_in": "r²SCAN", "starting_structure": "a calculated one from the Open Quantum Materials Database", "slab": {"atoms": 57, "thickness_A": 16.6, "surface_cell": {"a": 5.91, "b": 8.09, "gamma": 110.9}}}, "ground_state": {"method": "r²SCAN", "program": "dft", "energy_above_hull_meV_per_atom": 0, "magnetic_order": "none"}, "notes_on_the_results": {"notes": ["Relaxing moves H atoms by up to 1.3 Å, so the values are of a face that has rearranged, and may no longer end as it was cut."]}, "run_times": {"this_property": ["The learned potential PET-OMat, first guess at the structure, which DFT may not use (19 atoms): 14 s on 4 vCPUs (AMD EPYC).", "The learned potential PET-OMat, screening and relaxations of candidate slabs, 3 runs (at most 128 atoms): from 1.9 min (1 face) to 16 min (17 faces) on 16 vCPUs, summing to 20 min.", "r²SCAN relaxation in a fixed cell, 6 runs (cell with vacuum): from 27 s (57 atoms, 6 k-points, 7 steps) to 82 s (114 atoms, 6 k-points, 6 steps) on 16 vCPUs (Intel Xeon), summing to 4.2 min.", "r²SCAN single point, 8 runs (cell with vacuum): from 19 s (38 atoms, 6 k-points) to 86 s (114 atoms, 6 k-points) on 16 vCPUs (Intel Xeon), summing to 4.5 min.", "r²SCAN single point, 4 runs: from 16 s (19 atoms, 48 k-points) to 31 s (38 atoms, 6 k-points, cell with vacuum) on 4 vCPUs (Intel Xeon), summing to 88 s.", "r²SCAN single point with band energies, 3 runs (cell with vacuum): from 27 s (57 atoms, 16 k-points, bands at 29 k-points) to 1.7 min (114 atoms, 6 k-points, bands at 17 k-points) on 16 vCPUs, summing to 3.0 min.", "r²SCAN single point with band energies, 2 runs (19 atoms, bands at 1 k-point): 11 s (24 k-points) and 12 s (36 k-points) on 4 vCPUs (Intel Xeon).", "HSE06 single point with band energies (19 atoms, 24 k-points, bands at 3 k-points): 32 s on 16 vCPUs (Intel Xeon).", "HSE06 single point, 3 runs (cell with vacuum): from 25 s (38 atoms, 6 k-points) to 99 s (76 atoms, 4 k-points) on 16 vCPUs, summing to 2.7 min.", "Together these used 9.4 vCPU-hours.", "These runs were for 3 cuts of its faces together."]}}